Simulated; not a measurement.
{"formula": "La8IrCu2", "space_group": "C2/m", "property": "electric field gradients and quadrupole couplings", "method": {"name": "r²SCAN", "program": "dft", "known_error": "These runs use's own PAW data, which differ from the ground state's."}, "notes": ["The gradients are for atoms at rest. Vzz is the tensor's principal value of largest size. A coupling is the size of eQVzz/h, for the isotope's tabulated quadrupole moment Q (Stone, IAEA, INDC(NDS)-0833, 2021). A site's number counts its element's sites in the structure's order.", "Spin–orbit coupling is left out, which can move the gradients at and beside Ir. In our tests it moved some heavy elements' by next to nothing, and Bi's in Bi₂Se₃ by over half."], "caution": "Some of these results are doubtful; see the notes after them.", "values": {"sites": {"La1": {"Vzz_1e21_V_per_m2": -13.4, "asymmetry": 0.49, "isotope": "139La", "quadrupole_coupling_size_MHz": 66.5, "highest_NQR_line_MHz": 13.9}, "La2": {"Vzz_1e21_V_per_m2": 4.8, "asymmetry": 0.56, "isotope": "139La", "quadrupole_coupling_size_MHz": 23.9, "highest_NQR_line_MHz": 4.96}, "La3": {"Vzz_1e21_V_per_m2": -2.86, "asymmetry": 0.46, "isotope": "139La", "quadrupole_coupling_size_MHz": 14.2, "highest_NQR_line_MHz": 2.98}, "La4": {"Vzz_1e21_V_per_m2": -1.76, "asymmetry": 0.37, "isotope": "139La", "quadrupole_coupling_size_MHz": 8.79, "highest_NQR_line_MHz": 1.86}, "Ir": {"Vzz_1e21_V_per_m2": -9.85, "asymmetry": 0.56, "Vzz_axis": "towards a neighbouring La", "isotope": "191Ir", "quadrupole_coupling_size_MHz": 194, "highest_NQR_line_MHz": 102}, "Cu": {"Vzz_1e21_V_per_m2": -2.26, "asymmetry": 0.55, "isotope": "63Cu", "quadrupole_coupling_size_MHz": 12.0, "highest_NQR_line_MHz": 6.3}}}, "structure": {"cell": {"a": 18.385, "b": 5.174, "c": 6.946, "beta": 98.88}, "sites": [["La", "4i", 0.0864, 0, 0.4334], ["La", "4i", 0.1625, 0, 0.9621], ["La", "4i", 0.2982, 0, 0.6585], ["La", "4i", 0.4669, 0, 0.2043], ["Ir", "2a", 0, 0, 0], ["Cu", "4i", 0.3066, 0, 0.2539]], "relaxed_in": "r²SCAN", "starting_structure": "a calculated one from the Alexandria database"}, "ground_state": {"method": "r²SCAN", "program": "dft", "energy_above_hull_meV_per_atom": null, "magnetic_order": "none"}, "notes_on_the_results": {"notes": ["By Löwdin's projections in the DFT code, Ir's d orbitals hold 8.05 electrons, and dxy + dx²−y² − (dxz + dyz)/2 − dz² is +0.01, with z along the axis of Vzz. These counts move charge from anions to cations, so they compare only between sites with like neighbours, and to about 0.03 electron. A positive imbalance makes Vzz more positive, but uneven p orbitals, which aren't counted, often outweigh it.", "The gradient at Ir is less sure than the known error says.", "At La1, La2, La3, La4 and Cu, a coarser mesh of k-points may change the gradient by up to a quarter, or by 0.04 × 10²¹ V/m² where it is small.", "The remaining notes are on the crystal's structure and ground state.", "We don't give the energy above the hull, which is in doubt."]}, "run_times": {"this_property": ["r²SCAN single point with electric field gradients (11 atoms, 576 k-points): 5.8 min on 4 vCPUs (Intel Xeon).", "r²SCAN single point with electric field gradients on a coarser k-mesh as a check (11 atoms, 288 k-points): 2.6 min on 4 vCPUs (Intel Xeon).", "r²SCAN single point (11 atoms, 288 k-points): 27 s on 16 vCPUs (Intel Xeon).", "Together these used 41 vCPU-minutes."]}}